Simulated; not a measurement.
{"material": "amorphous Si₇₇Al₁₃La₁₀ oxide", "nominal_atomic_percent": {"Al": 4.51, "La": 3.47, "O": 65.34, "Si": 26.69}, "how_its_cells_were_made": "The learned potential PET-MAD-S 1.6 cooled 6 melts of about 101 atoms (starting temperature 4000 to 4500 K) at 88 to 99 K/ps, with its pressure corrected to DFT's, to 45% of their starting temperature, and then to 300 K in a few ps. VASP, in r²SCAN+rVV10 without spin, then relaxed each glass's atoms and volume at 0 K. Springs kept the hot anions from pairing. So fast a quench leaves more disorder than a real glass has, and the composition may really crystallise or unmix.", "cell": "Number 3 of 6. One cell's values scatter about the glass's.", "atoms_in_the_cell": {"Al": 5, "La": 3, "O": 66, "Si": 27}, "structure": {"method": "A learned potential's quench, last relaxed in r²SCAN+rVV10 by our DFT code.", "cubic_cell_side_angstrom": 11.154, "positions_angstrom": {"Al": [[4.44, 10.76, 5.53], [4.74, 4.34, 2.14], [0.22, 7.14, 10.63], [3.03, 6.93, 9.49], [10.43, 4.58, 0.8]], "La": [[2.14, 8.01, 6.5], [5.44, 0.21, 9.56], [2.36, 2.65, 10.18]], "O": [[4.93, 9.62, 4.32], [2.67, 10.52, 5.55], [2.35, 3.89, 6.48], [4.84, 1.98, 10.9], [7.8, 0.09, 5.66], [8.01, 7.04, 2.25], [6.76, 0.74, 3.32], [0.02, 5.1, 6.78], [5.69, 7.31, 3.18], [0.39, 6.79, 8.88], [9.72, 10.65, 10.51], [2.49, 10.6, 2.83], [9.15, 2.61, 8.38], [0.14, 8.73, 0.15], [4.74, 1.21, 4.92], [7.15, 4.01, 9.15], [7.66, 9.2, 7.23], [7.66, 9.36, 3.66], [10.22, 6.08, 0.04], [6.95, 6.17, 7.71], [8.92, 3.72, 4.55], [6.13, 5.24, 1.66], [6.77, 1.45, 8.39], [6.95, 5.54, 5.22], [0.37, 3.68, 4.6], [6.37, 3.24, 4.19], [11.12, 1.48, 9.47], [10.16, 4.81, 2.5], [0.63, 0.59, 4.12], [7.36, 3.33, 6.61], [1.05, 4.25, 0.64], [0.02, 7.65, 6.21], [5.49, 7.66, 6.48], [9.29, 0.17, 3.49], [2.01, 6.53, 10.91], [3.38, 7.49, 4.27], [9.81, 9.74, 5.7], [5.13, 10.16, 7.1], [9.87, 7.93, 3.77], [1.99, 6.17, 2.34], [3.11, 0.21, 9.26], [0.2, 4.02, 9.07], [9.1, 9.28, 1.52], [6.0, 8.68, 9.11], [10.41, 2.31, 2.71], [2.82, 6.11, 7.92], [0.75, 10.24, 9.04], [6.07, 7.82, 0.62], [9.53, 10.99, 7.92], [4.9, 2.43, 2.4], [2.49, 9.9, 0.13], [3.91, 4.9, 3.57], [3.57, 4.56, 0.84], [9.27, 5.48, 8.51], [1.76, 5.86, 4.99], [4.56, 11.08, 1.29], [0.91, 9.15, 4.39], [11.04, 11.04, 1.61], [9.72, 3.26, 10.99], [7.38, 6.51, 10.12], [4.66, 6.62, 9.89], [2.74, 8.63, 8.99], [2.63, 1.72, 1.09], [4.75, 5.08, 6.56], [3.69, 3.72, 8.71], [3.87, 8.65, 1.99]], "Si": [[2.8, 6.03, 3.74], [6.48, 6.78, 1.86], [8.7, 10.32, 6.69], [8.66, 8.39, 2.79], [10.24, 3.67, 3.59], [5.68, 1.84, 3.81], [1.71, 10.56, 4.23], [6.01, 6.08, 6.43], [10.54, 11.11, 9.19], [6.08, 8.87, 7.43], [7.55, 2.81, 8.13], [10.33, 9.88, 0.68], [3.27, 10.06, 1.53], [2.26, 10.05, 9.67], [10.65, 8.56, 5.02], [10.86, 5.44, 8.33], [3.45, 4.64, 7.46], [4.19, 1.52, 1.14], [7.45, 3.98, 5.14], [7.85, 10.94, 4.04], [1.09, 4.56, 5.73], [2.17, 5.36, 0.94], [10.67, 0.75, 2.94], [6.01, 7.39, 10.22], [7.73, 5.5, 8.93], [4.53, 8.36, 3.46], [10.22, 2.89, 9.54]]}}, "density": {"method": "The volume that VASP's r²SCAN+rVV10 gave after the learned potential's quench.", "known_error": "It was 4% from the measured density (root mean square) in 45 oxide glasses and dense films.", "g_per_cm3": 2.83}, "thermal_conductivity": {"method": "Calculated by the harmonic theory of Allen and Feldman, in r²SCAN+rVV10 without spin, by our plane-wave PAW DFT code. That relaxed the cell's atoms again at its volume, to 0.003 eV/Å, and found its force constants by perturbation theory, at 500 eV and Γ. They were interpolated to 4×4×4 wavevectors, with the long-ranged forces of the Born charges. A mode's diffusivity sums its couplings to the others by the heat flux, and we gave that sum's delta function a Gaussian's standard deviation of 1.5 meV, which is four spacings of the lower half of the modes. The modes have Bose–Einstein statistics, and the structure is frozen at every temperature. Anharmonicity, the long free paths of sound waves, any electrons' heat and a film's interfaces are left out.", "known_error": "It usually reads low, and it failed its check on films. For about 55 bulk oxide glasses at room temperature, it gave a median 0.8 of the measured value, and 0.65 to 1.1 for eight in ten. About a quarter of those were measured as diffusivities, which we multiplied by our own heat capacities. For 19 oxide and nitride films the median was 0.8 too, but that range was 0.5 to 1.6, and it predicted the changes between one laboratory's films no better than assuming none. In–Zn and In–Ga–Zn oxides read 0.45 to 0.75, and no oxide of Hf or Zr could be checked. Other temperatures are nearly unchecked, and the cold values can be much lower still, as Si₃N₄'s was at 100 K.", "at_300_k_w_per_m_k": 0.872, "along_x_y_and_z_at_300_k_w_per_m_k": [0.92, 0.791, 0.906], "by_temperature_w_per_m_k": {"100 K": 0.42, "150 K": 0.592, "200 K": 0.714, "250 K": 0.804, "300 K": 0.872, "400 K": 0.966, "500 K": 1.02, "600 K": 1.06}}, "dielectric_response": {"method": "Perturbation theory in r²SCAN+rVV10 by our DFT code, on a shifted 2×2×2 mesh, with the ions' part from the harmonic modes at Γ. One soft mode can dominate that part in a cell.", "known_error": "These weren't themselves checked against measurements. In 356 oxide cells both constants were a median 2% above those of a method in VASP, whose static constant erred by about 25% against measured oxides. That one was 1.6 to 1.8 times too high for five of nine films with much La or Zr, and only 0.4 to 0.6 of the four highest measured constants, those of Nb₂O₅, SrTa₂O₆, LaLuO₃ and a bismuth borate.", "electronic_dielectric_constant": 2.45, "static_dielectric_constant": 5.64, "mean_born_charges_e": {"Al": 2.67, "La": 3.71, "O": -1.7, "Si": 3.25}}, "run_times": ["r²SCAN+rVV10 relaxation, perturbation theory with a field and Allen–Feldman sums in our DFT code (101 atoms): 430 s on 16 vCPUs (AMD EPYC)."]}